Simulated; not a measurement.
{"formula": "BaPt3Au2", "space_group": "P6/mmm", "property": "surface energy and work function", "of": {"face": "(1 1 -2 1)", "termination": "half a plane of Pt, with BaPt2Au2 at 1.19 Å beneath it as cut"}, "method": {"name": "r²SCAN on a slab", "program": "dft", "known_error": "In our r²SCAN tests, work functions were 0.2 eV too low on average and up to 0.7 (37 faces of 16 crystals), and five elements' mean surface energies within 21% of measurement; compounds' are untested."}, "notes": ["The surface stress is rough: in our test on one face of a metal, it went from 0.8 to 1.9 N/m with the mesh and the thickness.", "The cut leaves half of one plane on each side, and a face that ends in a whole plane can have very different values.", "The slab is bare and stoichiometric. A learned potential (PET-OMat) chose its cut and starting positions, from which r²SCAN relaxed it. A reconstruction may have been missed, and no other thickness was tried.", "The values leave out spin–orbit coupling."], "values": {"surface_energy_J_per_m2": 1.23, "work_function_eV": 4.28, "tensile_surface_stress_averaged_over_directions_N_per_m": 1.7, "outer_atoms_move_out_from_slab_middle_A": {"Pt": -0.44}}, "structure": {"cell": {"a": 5.613, "c": 4.466}, "sites": [["Ba", "1a", 0, 0, 0], ["Pt", "3g", 0.5, 0, 0.5], ["Au", "2c", "1/3", "2/3", 0]], "relaxed_in": "r²SCAN", "starting_structure": "a calculated one from the Open Quantum Materials Database", "slab": {"atoms": 60, "thickness_A": 11.9, "surface_cell": {"a": 7.17, "b": 14.35, "gamma": 94.7}}}, "ground_state": {"method": "r²SCAN", "program": "dft", "energy_above_hull_meV_per_atom": 3, "magnetic_order": "none"}, "notes_on_the_results": {"notes": ["The cut breaks 15.6 Ba–Pt (3.59 Å), 11.7 Pt–Au (2.76 Å), 7.8 Ba–Au (3.24 Å), 7.8 Pt–Pt (2.81 Å) and 3.9 Au–Au (3.24 Å) bonds per nm², for the two new faces together.", "Another cut of this face gives 1.23 J/m², as the mean of its two sides."]}, "run_times": {"this_property": ["The learned potential PET-OMat, first guess at the structure, which DFT may not use (6 atoms): 7 s on 4 vCPUs (Intel Xeon).", "The learned potential PET-OMat, screening and relaxations of candidate slabs, 4 runs (at most 112 atoms): from 35 s (1 face) to 2.7 min (12 faces) on 16 vCPUs (AMD EPYC), summing to 4.8 min.", "r²SCAN relaxation in a fixed cell, 3 runs (cell with vacuum): from 18 s (24 atoms, 49 k-points, 4 steps) to 1.9 min (48 atoms, 28 k-points, 5 steps) on 16 vCPUs (AMD EPYC), summing to 3.1 min.", "r²SCAN single point, 4 runs: from 23 s (24 atoms, 100 k-points, cell with vacuum) to 97 s (48 atoms, 60 k-points, cell with vacuum) on 16 vCPUs, summing to 4.1 min.", "r²SCAN single point, 2 runs (6 atoms): 27 s (1,500 k-points) and 93 s (1,792 k-points) on 4 vCPUs (Intel Xeon).", "r²SCAN relaxation in a fixed cell (60 atoms, 18 k-points, cell with vacuum, 5 steps): 3.0 min on 16 vCPUs (AMD EPYC).", "r²SCAN relaxation in a fixed cell, 2 runs (cell with vacuum): 4 s (18 atoms, 63 k-points, 4 steps) and 5 s (36 atoms, 36 k-points, 5 steps) on one H100 GPU.", "r²SCAN single point (60 atoms, 32 k-points, cell with vacuum): 7 s on one H100 GPU.", "r²SCAN single point, 3 runs: from 75 s (18 atoms, 130 k-points, cell with vacuum) to 6.6 min (12 atoms, 896 k-points) on 4 vCPUs, summing to 11 min.", "r²SCAN single point, 2 runs: 21 s (12 atoms, 896 k-points) and 1.9 min (36 atoms, 64 k-points, cell with vacuum) on 16 vCPUs (AMD EPYC).", "Together these used 5.4 vCPU-hours and 16 s of an H100.", "These runs were for 6 cuts of its faces together."]}}